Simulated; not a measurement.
{"formula": "Nb3Mo(PO4)6", "space_group": "R3", "property": "refractive index and optical absorption", "method": {"name": "r²SCAN+U by independent particles, moved to HSE06's gap, without excitons, local fields, phonons or spin–orbit coupling", "program": "dft", "known_error": "We have no test on magnets, and in our tests on 54 other crystals with direct gaps over 1.2 eV, it missed the refractive index measured below the gap by 3% on average."}, "notes": ["In a magnet one shift for all transitions is crude, and those within an ion's own shell, which colour many such crystals, are missing.", "The onsets share the error of HSE06's gap. In our one test on a magnet of a 4d or 5d metal HSE06's gap was about 2 eV wider than the measured one, and in 44 magnetic insulators of 3d metals it missed by 0.7 eV on average.", "Coordinates of k are in the reciprocal axes of the conventional cell.", "The remaining notes are on the crystal's structure and ground state.", "The gap in r²SCAN+U may be too narrow, but a U on Mo or W can also open a gap in a crystal that is really a metal.", "r²SCAN+U can choose the wrong magnetic order, or give one to a crystal that really has none."], "caution": "Some of these results are doubtful; see the notes after them.", "values": {"refractive_index_at_long_wavelengths": 1.9, "electronic_permittivity": 3.61, "refractive_index_at_589_nm": 1.88, "refractive_index_at_589_nm_by_polarisation": {"across c": 1.92, "along c": 1.81}, "birefringence_at_long_wavelengths": 0.014, "birefringence_at_589_nm": 0.104, "abbe_number": null, "onset_of_direct_absorption_at_1_per_μm_eV": 1.74, "onset_above_band_gap_eV": 0.04, "onset_of_direct_absorption_at_10_per_μm_eV": 3.73, "direct_absorption_at_589_nm_per_μm": 5.4, "efficiency_of_an_ideal_solar_cell_0.5_μm_thick_by_direct_absorption_percent": 18.4}, "structure": {"cell": {"a": 8.69, "c": 22.347}, "sites": [["Nb", "3a", 0, 0, 0], ["Nb", "3a", 0, 0, 0.216], ["Nb", "3a", 0, 0, 0.4984], ["Mo", "3a", 0, 0, 0.7151], ["P", "9b", 0.0502, 0.6627, 0.774], ["P", "9b", 0.0519, 0.3832, 0.2752], ["O", "9b", -0.0024, 0.1875, 0.263], ["O", "9b", 0.0209, 0.1945, 0.5516], ["O", "9b", 0.058, 0.8372, 0.7687], ["O", "9b", 0.0496, 0.8463, 0.053], ["O", "9b", 0.1607, 0.6852, 0.1151], ["O", "9b", 0.1497, 0.6608, 0.8305], ["O", "9b", 0.1755, 0.4571, 0.619], ["O", "9b", 0.1722, 0.4456, 0.3283]], "relaxed_in": "r²SCAN+U (U = 2.7 eV on Mo)", "starting_structure": "a guess, made by putting other elements into another crystal's structure, and relaxing or resizing it with learned potentials"}, "ground_state": {"method": "r²SCAN+U", "program": "dft", "energy_above_hull_meV_per_atom": 0, "magnetic_order": "ferromagnetic", "kind_of_order_is_decided_in_this_method": false}, "notes_on_the_results": {"notes": ["Every transition is moved down by 0.03 eV, which makes the least direct gap 1.70 eV, as in HSE06. That is also its band gap.", "The transition across r²SCAN+U's least direct gap, at a point near k = (0, 0, 1.4), is forbidden or nearly so: its Kane energy 2|p|²/m is under 0.01 eV. The first transition at that point whose mean Kane energy is 1 eV or more lies 2.17 eV higher.", "Up to 9 eV, the mean ε₂, smoothed, has peaks of 0.93 at 2.0 eV and 4.2 at 4.4 eV.", "Light of 589 nm lies above the direct gap, so the index there is the real part of a complex one, which we haven't tested and which can change fast with the wavelength. The mean index doesn't rise from 656 nm to 486, where it is 2.06 and 1.81, so it has no Abbe number.", "Sunlight (AM1.5G) offers 22.6 mA/cm² above the band gap of 1.70 eV, of which a film 500 nm thick on a mirror, with no reflection at its front, absorbs 14.4. With only the radiative loss of a perfect absorber with that gap, a film's efficiency would be 18.4%.", "HSE06 can hold up moments and open a false gap in a compound of a 4d or 5d metal that is really a metal, as many ruthenates and molybdates are.", "The remaining notes are on the crystal's structure and ground state.", "The magnetic order is undecided, since the lowest states are too close to rank with confidence. The spins lie 8.7 Å or more apart and hardly couple, so they would be paramagnetic at all but the lowest temperatures."]}, "run_times": {"this_property": ["HSE06 single point with band energies (34 atoms, 16 k-points, bands at 6 k-points, spin-polarised): 3.2 min on 16 vCPUs (AMD EPYC).", "PBEsol+U single point (34 atoms, 9 k-points, spin-polarised): 21 s on 4 vCPUs (AMD EPYC).", "HSE06 single point (34 atoms, 16 k-points, spin-polarised): 3.0 min on 16 vCPUs (AMD EPYC).", "r²SCAN+U single point with independent-particle optics, 2 runs (34 atoms, 98 k-points, spin-polarised): 80 s (1 k-point for the optics, 69 empty bands) and 21 min (124 empty bands) on 16 vCPUs (AMD EPYC).", "Together these used 7.6 vCPU-hours."]}}